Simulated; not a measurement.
{"material": "amorphous Ta₄₄Si₃₁Hf₂₅ oxide", "family": "amorphous high-κ oxides", "design": {"base": "Ta", "second": "Si", "second_percent": 31, "third": "Hf", "third_percent": 25, "fourth": null, "fourth_percent": 0, "nitrogen": 0}, "nominal_atomic_percent": {"Hf": 7.76, "O": 68.94, "Si": 9.63, "Ta": 13.66}, "method": "One cell of this glass, which learned potentials quenched from the melt and DFT then relaxed. One cell's values scatter about the glass's. Springs kept the hot anions from pairing. So fast a quench leaves more disorder than a real glass has, and the composition may really crystallise or unmix. VASP then calculated the cells in r²SCAN+rVV10 at one k-point, without spin. A cell counts as relaxed if no force is over 0.15 eV/Å. A learned potential proposes how the ions follow a strain or a field, and directions in which it slides are pinned. That can leave one cell's modulus a fifth too high. The moduli are Voigt's averages, an upper bound. Neighbours are counted within 1.32 times the cation's usual distance to its three nearest anions, and their means are over the cations. The mean bond length averages each kind of bond's median. The formation energy is from the elements' crystals and molecules, whose runs had their own cutoff and k-meshes, with no correction. The electrons' responses are plain r²SCAN's. The spectrum is of independent electrons on a finer mesh, with the empty bands raised by HSE06's shift. Tauc's line is fitted where α is 30,000 to 200,000 per cm, and no gap is given where it ends well below the cells' lowest transitions. The index is at 633 nm, from ε∞ in a finite field, with that spectrum's dispersion.", "check_against_measurements": {"summary": "Against measurements on dense films and bulk glasses of oxides and oxynitrides, this method's mean error, and its root-mean-square error in a change, were: density 1% low and 5% (45 cases); Young's modulus 18% low and 21% (29 cases); index 1% high and 3% (34 cases); dielectric constant κ 3% low and 37% (76 cases); Tauc gap 13% low and 23% (31 cases, and 1 with no value). Over amorphous materials of all sorts, they were 1% high and 2% for 50 bond lengths, and 1% high and 13% for 53 coordination numbers. No formation energy or thermal conductivity was compared.", "properties": {"density": {"bar": "met", "least_change_taken_as_resolved": "12%"}, "Young's modulus": {"bar": "missed, with an error in a change of 21% (23% among films), against a bar of 11% and 64% for predicting no change", "least_change_taken_as_resolved": "26%"}, "refractive index": {"bar": "missed, with an error in a change of 4.1% among films, against a bar of 3.5% and 19% for predicting no change", "least_change_taken_as_resolved": "7%"}, "dielectric constant κ": {"bar": "missed, with an error in a change of 37% (45% among films), against a bar of 15% and 90% for predicting no change", "least_change_taken_as_resolved": "57%"}, "Tauc gap": {"bar": "missed, with an error in a change of 23%, against a bar of 9% and 39% for predicting no change", "least_change_taken_as_resolved": "26%"}, "mean bond length": {"bar": "missed, with an error in a change of 2.7% among films, against a bar of 2% and 22% for predicting no change", "least_change_taken_as_resolved": "4%"}, "mean coordination number": {"bar": "missed, with an error in a change of 13% (15% among films), against a bar of 10% and 69% for predicting no change", "least_change_taken_as_resolved": "17%"}}}, "atoms_in_the_cell": {"Hf": 8, "O": 71, "Si": 10, "Ta": 14}, "density_g_per_cm3": 6.3, "youngs_modulus_gpa": 92.682, "mean_coordination": 5.188, "mean_bond_length_angstrom": 1.913, "formation_energy_ev_per_atom": -3.152, "bulk_modulus_gpa": 74.16, "shear_modulus_gpa": 35.876, "failures": [], "structure_from_the_learned_potential": {"cubic_cell_side_angstrom": 11.273, "positions_angstrom": {"Hf": [[7.202, 7.951, 0.954], [11.082, 4.298, 8.823], [3.022, 5.708, 9.191], [11.19, 3.564, 5.495], [5.164, 9.064, 9.591], [10.988, 2.634, 0.704], [3.81, 6.808, 1.149], [1.304, 10.746, 1.65]], "O": [[7.735, 1.266, 3.39], [7.465, 3.475, 2.118], [7.948, 9.559, 11.08], [8.48, 8.848, 2.354], [4.008, 9.666, 7.753], [9.005, 6.885, 6.739], [0.929, 1.159, 0.758], [6.173, 7.948, 2.825], [6.709, 7.855, 5.713], [3.22, 5.291, 7.005], [3.475, 2.552, 7.511], [1.489, 4.809, 4.716], [1.161, 9.413, 3.474], [9.485, 5.317, 2.226], [2.105, 9.569, 0.355], [0.427, 5.023, 6.997], [2.712, 0.371, 2.73], [9.297, 8.858, 8.548], [10.103, 10.371, 4.071], [9.554, 5.502, 9.074], [5.565, 2.279, 5.766], [11.236, 8.266, 10.614], [10.634, 2.568, 9.937], [1.489, 2.375, 5.853], [10.698, 9.875, 1.408], [8.478, 1.385, 8.359], [7.075, 6.006, 1.378], [2.362, 8.321, 6.317], [11.212, 7.251, 2.42], [1.717, 6.966, 8.108], [3.998, 7.577, 8.752], [2.375, 7.116, 10.837], [10.281, 11.018, 9.84], [4.052, 1.65, 0.796], [2.913, 0.295, 6.441], [1.177, 1.249, 8.267], [4.522, 5.604, 2.545], [4.759, 4.663, 8.675], [4.37, 4.386, 5.002], [5.748, 1.214, 8.967], [1.684, 4.353, 9.412], [2.852, 6.77, 4.521], [3.496, 8.341, 2.499], [1.957, 9.223, 9.117], [8.446, 9.796, 5.981], [6.683, 8.814, 8.447], [10.26, 1.918, 4.707], [0.013, 4.738, 0.138], [6.896, 5.637, 9.762], [4.405, 5.466, 10.9], [6.533, 3.497, 7.552], [7.831, 1.107, 5.843], [5.852, 3.224, 10.646], [6.937, 1.141, 0.844], [6.562, 10.341, 4.102], [5.033, 10.757, 10.622], [10.486, 2.895, 7.405], [9.843, 5.024, 4.999], [9.395, 1.788, 1.393], [10.483, 0.113, 6.892], [5.331, 8.015, 0.075], [5.66, 11.244, 6.436], [5.011, 1.365, 3.242], [4.03, 9.809, 4.982], [8.684, 7.199, 10.895], [0.083, 7.173, 5.454], [2.107, 5.72, 2.001], [3.077, 3.072, 2.814], [9.131, 7.621, 4.279], [0.252, 3.606, 2.475], [8.609, 4.452, 11.258]], "Si": [[8.133, 4.822, 1.515], [1.55, 8.516, 10.532], [9.831, 6.571, 5.37], [8.474, 5.716, 10.22], [7.902, 1.928, 1.927], [2.752, 8.398, 7.942], [2.19, 1.607, 7.04], [4.173, 10.584, 6.425], [5.614, 4.698, 10.074], [3.644, 1.62, 2.386]], "Ta": [[1.665, 6.299, 6.185], [5.516, 1.296, 10.929], [6.824, 1.659, 7.517], [7.999, 8.446, 7.126], [9.622, 9.284, 10.294], [10.505, 1.186, 8.543], [3.177, 4.805, 3.566], [6.24, 0.889, 4.555], [10.361, 8.825, 2.918], [0.137, 5.363, 1.855], [4.638, 3.819, 6.808], [9.551, 0.35, 5.329], [7.279, 8.612, 4.083], [2.773, 8.648, 4.148]]}}, "structure_relaxed_by_dft": {"cubic_cell_side_angstrom": 11.233, "positions_angstrom": {"Hf": [[7.16, 7.982, 0.926], [11.042, 4.249, 8.568], [2.987, 5.711, 9.096], [11.157, 3.436, 5.168], [5.027, 9.056, 9.548], [10.918, 2.68, 0.745], [3.774, 6.796, 1.084], [1.256, 10.727, 1.645]], "O": [[7.705, 1.354, 3.355], [7.416, 3.515, 2.048], [7.901, 9.587, 11.058], [8.448, 8.766, 2.361], [3.936, 9.678, 7.68], [8.87, 6.753, 6.767], [0.901, 1.2, 0.788], [6.092, 7.978, 2.776], [6.597, 7.804, 5.703], [3.16, 5.253, 6.929], [3.536, 2.569, 7.483], [1.354, 4.915, 4.362], [1.168, 9.402, 3.452], [9.496, 5.294, 2.352], [2.069, 9.561, 0.339], [0.483, 4.894, 6.767], [2.647, 0.377, 2.767], [9.21, 8.837, 8.516], [10.072, 10.148, 4.195], [9.612, 5.489, 9.053], [5.633, 2.338, 5.74], [11.176, 8.229, 10.565], [10.643, 2.629, 9.893], [1.578, 2.511, 5.774], [10.645, 9.798, 1.433], [8.487, 1.332, 8.349], [7.139, 6.049, 1.376], [2.306, 8.337, 6.211], [0.012, 7.155, 2.626], [1.649, 6.956, 7.988], [3.926, 7.564, 8.626], [2.374, 7.121, 10.733], [10.295, 10.982, 9.839], [3.959, 1.684, 0.815], [2.898, 0.361, 6.33], [1.221, 1.334, 8.201], [4.622, 5.585, 2.432], [4.792, 4.767, 8.562], [4.454, 4.464, 4.976], [5.751, 1.144, 8.941], [1.6, 4.401, 9.34], [2.898, 6.753, 4.5], [3.483, 8.32, 2.443], [1.91, 9.213, 9.046], [8.354, 9.701, 6.031], [6.586, 8.736, 8.477], [10.295, 1.658, 4.733], [0.255, 4.642, 0.596], [6.956, 5.572, 9.755], [4.383, 5.463, 10.792], [6.552, 3.477, 7.593], [7.849, 1.069, 5.834], [5.774, 3.211, 10.549], [6.807, 1.141, 0.86], [6.624, 10.329, 4.095], [4.877, 10.73, 10.604], [10.423, 2.782, 7.268], [9.774, 4.941, 4.993], [9.286, 1.775, 1.27], [10.519, 11.178, 7.005], [5.282, 7.993, 0.034], [5.641, 0.023, 6.413], [4.963, 1.333, 3.253], [4.064, 9.806, 4.928], [8.664, 7.235, 10.826], [11.228, 7.137, 5.49], [2.191, 5.728, 2.006], [3.068, 3.088, 2.854], [9.013, 7.515, 4.297], [0.028, 3.36, 2.85], [8.758, 4.5, 0.047]], "Si": [[8.18, 4.855, 1.553], [1.52, 8.509, 10.472], [9.719, 6.487, 5.398], [8.535, 5.719, 10.204], [7.824, 1.957, 1.863], [2.678, 8.403, 7.84], [2.223, 1.685, 6.968], [4.154, 10.602, 6.363], [5.614, 4.7, 9.99], [3.592, 1.619, 2.412]], "Ta": [[1.645, 6.282, 6.082], [5.405, 1.299, 10.886], [6.829, 1.632, 7.506], [7.885, 8.336, 7.155], [9.575, 9.269, 10.264], [10.507, 1.204, 8.536], [3.3, 4.857, 3.504], [6.268, 0.917, 4.517], [10.318, 8.735, 2.953], [0.229, 5.215, 2.345], [4.693, 3.842, 6.77], [9.538, 0.167, 5.475], [7.214, 8.547, 4.075], [2.789, 8.661, 4.104]]}}, "run_times": ["melt and quench on the learned potential PET-MAD-S 1.6 (with VASP's single points, to correct its pressure), 6 runs (100 to 103 atoms): 5,819 to 7,727 s each on 4 vCPUs (AMD EPYC).", "r²SCAN+rVV10 relaxation in VASP, 6 runs (100 to 103 atoms): 383 to 1,268 s each on 16 vCPUs (AMD EPYC, Intel Xeon).", "r²SCAN response to a field in VASP, 4 runs (100 to 103 atoms): 1,193 to 2,614 s each on 16 vCPUs (AMD EPYC, Intel Xeon).", "r²SCAN+rVV10 force constants in VASP, 4 runs (100 to 103 atoms): 547 to 657 s each on 16 vCPUs (AMD EPYC, Intel Xeon).", "r²SCAN+rVV10 elastic constants in VASP, 6 runs (100 to 103 atoms): 867 to 1,667 s each on 16 vCPUs (AMD EPYC).", "HSE06 levels in VASP, 4 runs (100 to 103 atoms): 187 to 745 s each on 16 vCPUs (AMD EPYC).", "r²SCAN optical spectrum in VASP, 4 runs (100 to 103 atoms): 476 to 848 s each on 16 vCPUs (AMD EPYC, Intel Xeon).", "r²SCAN response to a field in VASP (again, by damped steps, as the Born charges had missed their sum rule) (103 atoms): 3,366 s on 16 vCPUs (AMD EPYC)."]}